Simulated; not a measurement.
{"formula": "Ba3Bi2Te2S4", "space_group": "R-3m", "property": "infrared spectrum", "method": {"name": "r²SCAN+rVV10, from the harmonic vibrations at Γ and the Born charges, with the response to a field in r²SCAN", "program": "dft", "known_error": "In our tests of r²SCAN on 200 measured infrared and Raman lines of 41 crystals, half of the frequencies were within 1.6% and nine in ten within 7%, soft ones worst, but no intensity was compared with a measurement."}, "notes": ["By symmetry, the optical modes are 5A1g + 5Eg, seen in Raman spectra alone; and 5A2u + 5Eu, seen in infrared spectra alone.", "Only a few kinds of bond are examined in naming a mode's motion, so it may also stretch others.", "The lines are at their harmonic, transverse frequencies. Stability away from Γ wasn't calculated. Intensities are areas, averaged over directions and for a mole of the formula as it's written. A relative one has the largest as 100, and is null where symmetry forbids the line. Brackets give the direction of the field that is absorbed. Only the main shares of the kinetic energy are given.", "The remaining notes are on the crystal's structure and ground state.", "The ground state's two gaps alone don't show whether spin–orbit coupling has inverted the bands.", "Without spin–orbit coupling, the gap in r²SCAN+rVV10 of a compound of Pb, Bi or Po can be far wider than the real one, as it is in PbTe and Bi₂Te₃.", "With spin–orbit coupling a gap in r²SCAN+rVV10 is usually too narrow, unless the bands are inverted, so it needn't be nearer the real one than the gap without."], "caution": "Some of these results are doubtful; see the notes after them.", "values": {"infrared_active_lines": 10, "strongest_line_cm-1": 161, "its_intensity_km_per_mol": 2042, "total_intensity_km_per_mol": 5662, "highest_polar_longitudinal_frequency_cm-1": 266, "lines": [{"frequency_cm-1": 20, "symmetry": "Eg", "relative_intensity": null, "raman_active": true, "kinetic_energy": "Bi 68%, Te 25%"}, {"frequency_cm-1": 31, "symmetry": "Eu (⊥ c)", "relative_intensity": 10, "raman_active": false, "kinetic_energy": "Ba 46%, Bi 39%"}, {"frequency_cm-1": 36, "symmetry": "A1g", "relative_intensity": null, "raman_active": true, "kinetic_energy": "Bi 53%, Te 31%"}, {"frequency_cm-1": 53, "symmetry": "Eg", "relative_intensity": null, "raman_active": true, "kinetic_energy": "Ba 80%"}, {"frequency_cm-1": 57, "symmetry": "A2u (∥ c)", "relative_intensity": 0, "raman_active": false, "kinetic_energy": "Ba 50%, Bi 21%, Te 19%"}, {"frequency_cm-1": 70, "symmetry": "Eu (⊥ c)", "relative_intensity": 8, "raman_active": false, "kinetic_energy": "Ba 89%"}, {"frequency_cm-1": 93, "symmetry": "A1g", "relative_intensity": null, "raman_active": true, "kinetic_energy": "Ba 74%"}, {"frequency_cm-1": 97, "symmetry": "Eu (⊥ c)", "relative_intensity": 56, "raman_active": false, "kinetic_energy": "Te 64%, Bi 23%", "motion": "stretches Bi–Te"}, {"frequency_cm-1": 104, "symmetry": "Eg", "relative_intensity": null, "raman_active": true, "kinetic_energy": "Te 70%, Bi 23%", "motion": "stretches Bi–Te"}, {"frequency_cm-1": 125, "symmetry": "A2u (∥ c)", "relative_intensity": 0, "raman_active": false, "kinetic_energy": "Ba 87%"}, {"frequency_cm-1": 147, "symmetry": "A2u (∥ c)", "relative_intensity": 3, "raman_active": false, "kinetic_energy": "Te 52%, Bi 42%", "motion": "stretches Bi–Te"}, {"frequency_cm-1": 148, "symmetry": "A1g", "relative_intensity": null, "raman_active": true, "kinetic_energy": "Te 59%, Bi 39%", "motion": "stretches Bi–Te"}, {"frequency_cm-1": 161, "symmetry": "Eu (⊥ c)", "relative_intensity": 100, "raman_active": false, "kinetic_energy": "S 81%, Ba 17%", "motion": "stretches Ba–S"}, {"frequency_cm-1": 167, "symmetry": "Eg", "relative_intensity": null, "raman_active": true, "kinetic_energy": "S 85%", "motion": "stretches Ba–S"}, {"frequency_cm-1": 170, "symmetry": "Eu (⊥ c)", "relative_intensity": 24, "raman_active": false, "kinetic_energy": "S 91%", "motion": "stretches Ba–S"}, {"frequency_cm-1": 173, "symmetry": "Eg", "relative_intensity": null, "raman_active": true, "kinetic_energy": "S 98%", "motion": "stretches Ba–S"}, {"frequency_cm-1": 179, "symmetry": "A2u (∥ c)", "relative_intensity": 74, "raman_active": false, "kinetic_energy": "S 82%, Ba 16%", "motion": "stretches Ba–S"}, {"frequency_cm-1": 236, "symmetry": "A1g", "relative_intensity": null, "raman_active": true, "kinetic_energy": "S 96%", "motion": "stretches Ba–S"}, {"frequency_cm-1": 245, "symmetry": "A2u (∥ c)", "relative_intensity": 3, "raman_active": false, "kinetic_energy": "S 90%", "motion": "stretches Ba–S"}, {"frequency_cm-1": 255, "symmetry": "A1g", "relative_intensity": null, "raman_active": true, "kinetic_energy": "S 87%", "motion": "stretches Ba–S"}]}, "structure": {"cell": {"a": 4.408, "c": 63.337}, "sites": [["Ba", "3a", 0, 0, 0], ["Ba", "6c", 0, 0, 0.2737], ["Bi", "6c", 0, 0, 0.4491], ["Te", "6c", 0, 0, 0.1907], ["S", "6c", 0, 0, 0.0885], ["S", "6c", 0, 0, 0.3631]], "relaxed_in": "r²SCAN+rVV10", "starting_structure": "a calculated one, made by putting other elements into a structure from the Materials Project or the Crystallography Open Database and relaxing it with the learned potential PET-OMat"}, "ground_state": {"method": "r²SCAN+rVV10", "program": "dft", "energy_above_hull_meV_per_atom": 29, "magnetic_order": "none"}, "notes_on_the_results": {"notes": ["The Born charges, as means over directions and each element's atoms, are 2.84 for Ba, 4.29 for Bi, −1.82 for Te and −3.36 for S. A line's dipole needn't follow from the mean Born charges, since their principal values run from 2.44 to 3.71 for Ba, from 1.53 to 5.67 for Bi, from −2.55 to −0.37 for Te and from −4.20 to −2.62 for S.", "Spin–orbit coupling more than halves the gap in r²SCAN+rVV10, so these values, which leave it out, may be far off."]}, "run_times": {"this_property": ["r²SCAN+rVV10 finite-difference Γ-point phonons with their ground state, 2 runs (11 atoms): 48 s (100 k-points) and 1.8 min (242 k-points) on 16 vCPUs (AMD EPYC).", "r²SCAN DFPT permittivity and Born charges with their ground state (11 atoms, 100 k-points, further k-points of its own for the field's response): 45 s on 16 vCPUs (AMD EPYC).", "Together these used 54 vCPU-minutes."]}}